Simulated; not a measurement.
{"formula": "Rb2PdF6", "space_group": "Fm-3m", "property": "point defect", "of": {"defect": "S on F's site"}, "method": {"name": "HSE06 supercell at one k-point, with the atoms held where r²SCAN left them after a search in PBEsol, and corrected for its size", "program": "VASP 6.6.1, with our DFT code for the band gap and the permittivities, and pydefect 0.10.1 for the correction"}, "notes": ["Charges from +1 to −1 were calculated, in a supercell of 54 atoms whose images lie 10.5 Å apart. There, at one mean-value k-point, away from Γ, VASP relaxed eleven defect structures with PBEsol, and then, with r²SCAN, the best at each charge that the defect held. A relaxation stops, often at its first step in the second functional, once it is predicted to gain under 4 meV more in the first or 8 meV in the second, and that gain is counted. One that runs out of steps may have up to 50 meV left. The size correction (after Kumagai and Oba) uses a static permittivity of 4.9.", "Each charge's spin was chosen at a k-point that splits degenerate levels, and in PBEsol unless another came close there, so a higher one may be the true one. Only the nearest neighbours are listed, so longer bonds may be left out.", "The remaining notes are on the crystal's structure and ground state.", "In our tests on compounds of Rh, Ir, Pd, Pt or Au with oxygen or a halogen, the gap in r²SCAN was typically 30 to 50% narrower than HSE06's, which may itself be too wide."], "caution": "Some of these results are doubtful; see the notes after them.", "values": {"host_band_gap_eV": 4.61, "stable_charges": [1, 0, -1], "transition_levels": [{"charges": "+1/0", "above_valence_band_eV": 2.12, "below_conduction_band_eV": 2.49}, {"charges": "0/-1", "above_valence_band_eV": 4.52, "below_conduction_band_eV": 0.09}]}, "structure": {"cell": {"a": 8.538}, "sites": [["Rb", "8c", 0.25, 0.25, 0.25], ["Pd", "4a", 0, 0, 0], ["F", "24e", 0.2246, 0, 0]], "relaxed_in": "r²SCAN", "starting_structure": "a calculated one from the Materials Project"}, "ground_state": {"method": "r²SCAN", "program": "our DFT code", "energy_above_hull_meV_per_atom": 0, "magnetic_order": "none"}, "notes_on_the_results": {"notes": ["VASP then ran HSE06 on three of the defect's structures and on the perfect cell, with the atoms held. Those are the states that were stable in r²SCAN or might become so, and the hybrid hasn't tested any other charge. The valence-band top is the perfect cell's highest level, moved by r²SCAN's step from its k-point to the true top, and the gap of 4.6 eV is HSE06's by our DFT code.", "As the Fermi level rises through the gap, the defect's charge goes from +1 to 0, then −1. (+1/0) lies 2.12 eV above the valence-band top and 2.49 eV below the conduction-band bottom. (0/−1) lies 4.52 eV above the valence-band top and 0.09 eV below the conduction-band bottom.", "Counting from the valence-band top, the study from r²SCAN's energies, in the same gap, has (+1/0) at 2.22 eV; (0/−1) at 4.15 eV.", "At a charge of −1, it has 1 Pd at 2.27 Å and 4 Rb at 3.19 Å, where F had 1 Pd at 1.92 Å and 4 Rb at 3.03 Å, and lies 0.6 Å off the site. At a charge of 0, with one unpaired electron and 86% of the atoms' spin on one S, it has 1 Pd at 2.24 Å and 1 Rb at 3.23 Å, where F had 1 Pd at 1.92 Å and 1 Rb at 3.03 Å, and lies 0.5 Å off the site. At a charge of +1, with two unpaired electrons and 81% of the atoms' spin on one S, it has 1 Pd at 2.24 Å and 2 F at 2.68 Å, where F had 1 Pd at 1.92 Å, and lies 0.8 Å off the site.", "The level (0/−1) lies so near the conduction-band bottom that the charge −1 may not be stable. In the study in r²SCAN, the last electron at a charge of −1 is bound hardly more deeply, if at all, than one that traps itself in the perfect crystal, which gains 1.33 eV with its self-interaction avoided. So it may belong or pass to the host, and that charge may not be stable. In such a compound of Pd, HSE06's gap may be too wide as well as too narrow, and the levels' depths err with it.", "Another form of this crystal is 2 meV per atom lower, so this one may be unstable to a distortion that this supercell can't hold."], "on_the_method": {"known_error": "Only two deep acceptors' levels were checked, which were 0.06 and 0.13 eV deeper than measured."}}, "run_times": {"this_property": ["Our DFT code, r²SCAN single point (9 atoms, 4×4×4 k-mesh): 6 s on 4 vCPUs (AMD EPYC).", "Our DFT code, HSE06 single point (9 atoms, 4×4×4 k-mesh): 11 s on 16 vCPUs (AMD EPYC).", "Our DFT code, r²SCAN single point with band energies (9 atoms, 5×5×5 k-mesh, bands at 4 k-points): 7 s on 4 vCPUs (AMD EPYC).", "Our DFT code, r²SCAN DFPT Γ-point phonons, permittivity and Born charges with their ground state (9 atoms, 5×5×5 k-mesh, further k-points of its own for the field's response): 17 s on 16 vCPUs (AMD EPYC).", "pydefect, finite-size charge corrections, 12 runs: 2 to 3 s each on 4 vCPUs (AMD EPYC), summing to 27 s.", "Its runs, timed or not, include those on the perfect crystal, and the semilocal search for the defect's structures."]}}